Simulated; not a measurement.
{"subject": "Diffusion of one Os adatom on bare InAs(110)", "series": ["Adatoms on bare InAs(110), in which the adatom changes", "Os adatoms on bare faces of compounds and semiconductors, in which the substrate changes"], "substrate": "The cell has In₃₀As₃₀ and one adatom, in 12.90 × 12.16 Å at 90°, and is 24.6 Å high. The slab was cut from the bulk crystal, with 5 atomic layers and a bare, relaxed back. The lowest 2 are held. Its lattice constants are r²SCAN+rVV10's. The clean slab was relaxed in each semilocal method, also from one random shake, which found nothing lower by over 0.02 eV.", "method": {"r²SCAN+rVV10": "Plane-wave PAW in the DFT code, with a cutoff of 570 eV (the middle of a smooth one), 2 × 2 k-points shifted off Γ, Gaussian smearing of 0.01 eV extrapolated to zero, and a dipole correction. Spin is collinear, with a free moment. Each site and saddle is converged to 0.03 eV/Å on DFT's own forces, and each saddle's DFT curvature along its path is negative or nearly zero, unless a doubt says otherwise. Forces had an SCF tolerance of 1e-6 eV an atom, which is looser than the default. Each energy had the default, and the program's search for lower electronic states.", "rev-vdW-DF2": "Converged in the same way in the same cell, with a cutoff of 420 eV. r²SCAN+rVV10's points didn't give its barriers, so it had a search of its own, from those paths.", "PBEsol": "Converged in the same way in the same cell, with a cutoff of 420 eV. r²SCAN+rVV10's points didn't give its barriers, so it had a search of its own, from those paths.", "HSE06+D3(BJ)": "Single points on r²SCAN+rVV10's structures, at 420 eV, with the search for lower electronic states. D3 has its published weights, under which its coefficients can jump along a path, so the barriers are HSE06's without it. Only each route's highest saddle was repeated.", "search": "The learned potential PET-MAD-S v1.6.0, corrected to this case's 43 r²SCAN+rVV10 points, proposed the structures. From 16 unlike places it found 1 site and traced 2 paths between sites. Exchange with the surface's atoms isn't covered. Every energy here is DFT's, but which sites a saddle joins, and the stability of each point in other directions, rest on that corrected potential. One more round let routes stop at minima beneath the surface that lie above the lowest site, and gave no clearly lower route on the corrected potential.", "left_out": "The energies have no zero-point or thermal part, and no spin–orbit coupling. The cell is neutral, and the surface has no defects but those named."}, "known_errors": ["Against 87 measured barriers on flat faces, mostly of metals, r²SCAN+rVV10's median error is 26% (0.08 eV), more often too high than too low, which misses our mark of 20%. Between cases that share an adatom or a substrate and differ by over 0.1 eV, it has the right order in 169 of 186 pairs, with a mean error of 47% of the mean difference. The measurements have errors too, and those of different laboratories sometimes differ severalfold. Only 9 of them aren't on metals (Ge(001), Si(001), TiO2(110), graphene), and there the median error is 31% (0.09 eV), or 26% in PBEsol.", "Against 26 measured adsorption energies of metal atoms, nearly all on metals, r²SCAN+rVV10's median error is 26% (0.53 eV; always guessing the measured median gives 15%), and it binds too strongly in 21. That misses our mark of 10%.", "A harder search from other starts, begun on another potential, was made for 19 random cases of this sort (4 slower ones, on the less symmetric faces above all, had not ended, and may do worse). It changed 1 of 18 barriers by over 0.03 eV (+0.12 eV), and 3 more had a value in only one of the searches. Rearranged structures are only met by chance, and it met one over 0.1 eV below the usual search's lowest in 4 of those cases. In one its lowest site was 0.1 eV (3%) lower.", "Thicker or wider slabs of this sort weren't tried with an adatom."], "meanings": "An adsorption energy is from the clean slab and the free atom, and is negative where the atom binds. A barrier for hopping is the highest saddle on the lowest route that was found from the adatom's lowest site to a copy of it, less that site's energy. A structure counts as rearranged, and not as a site, if an atom of the slab has left its place, or if the adatom lies over 2 Å below where it would touch the slab from above (by covalent radii).", "doubts": ["Some of these results are doubtful; see the notes after them."], "energies_eV": {"barrier for hopping, in the easiest direction": {"rev-vdW-DF2": 0.841}, "adsorption energy": {"r²SCAN+rVV10": -3.414, "rev-vdW-DF2": -4.052, "PBEsol": -4.467, "HSE06+D3(BJ)": -3.014}, "adsorption energy in the rearranged structure": {"r²SCAN+rVV10": -5.035}}, "not_found": ["PBEsol has no barrier for hopping in the easiest direction, as the paths that were tried lead down into a rearranged structure.", "The barrier for hopping in the easiest direction isn't given in r²SCAN+rVV10 and HSE06, as r²SCAN+rVV10's lowest route runs below the site from which it starts, by 0.20 eV on the corrected potential, so the atom may be trapped on the way. That route's top lies 0.92 and 0.78 eV above the site.", "r²SCAN+rVV10 has no barrier for hopping in any other direction, as the paths that were tried lead down into a rearranged structure.", "rev-vdW-DF2 has no barrier for hopping in any other direction, as the paths that were tried lead down into a rearranged structure."], "agreement_between_methods": ["The adsorption energy spans 1.453 eV among these 4 methods, or 39% of their mean size.", "They agree on the sign of each energy that more than one of them gives."], "sites_and_saddles_in_r²SCAN+rVV10": {"lowest site": {"nearest_neighbours_A": "2 As at 2.31, 1 In at 2.44", "height_over_the_clean_slab's_outermost_atom_A": 0.91, "most_displaced_atom_of_the_slab": "In, by 1.10 Å, with its neighbours 1 Os at 2.44, 1 As at 2.51 Å", "adatom's_Bader_charge_e": -0.29, "adatom's_Hirshfeld_moment_muB": 0.0, "highest_filled_and_lowest_empty_level_at_the_sampled_k_points_from_the_vacuum_eV": {"r²SCAN+rVV10": [-4.75, -3.95], "HSE06+D3(BJ)": [-4.9, -3.72]}, "atoms_around_the_adatom_A": "Os 0.00 0.00 0.00; As -2.07 0.64 -0.81; As 2.06 0.64 -0.81; In 0.00 -2.02 -1.37; In -2.14 1.68 -3.26; In 2.14 1.68 -3.26"}, "saddle of the hop in the easiest direction, whose barrier isn't given": {"energy_over_the_lowest_site_eV": 0.921, "nearest_neighbours_A": "1 As at 2.29, 1 In at 2.53", "height_over_the_clean_slab's_outermost_atom_A": 1.15, "most_displaced_atom_of_the_slab": "As, by 0.84 Å", "adatom's_Bader_charge_e": -0.24, "adatom's_Hirshfeld_moment_muB": 1.93, "cell's_moment_muB": 2.0, "highest_filled_and_lowest_empty_level_at_the_sampled_k_points_from_the_vacuum_eV": {"r²SCAN+rVV10": [-4.77, -3.77], "HSE06+D3(BJ)": [-4.96, -3.55]}, "adatom's_rough_share_of_the_motion_along_the_path": 0.78, "atoms_around_the_adatom_A": "Os 0.00 0.00 0.00; As -1.57 1.33 -1.01; In 1.27 -1.21 -1.82; As 3.07 0.57 -1.09; In -3.26 -0.60 -1.69; In -1.18 1.97 -3.56"}, "rearranged structure": {"energy_over_the_lowest_site_eV": -1.621, "nearest_neighbours_A": "1 As at 2.22, 2 In at 2.56", "height_over_the_clean_slab's_outermost_atom_A": -0.73, "most_displaced_atom_of_the_slab": "As, by 3.74 Å, with its neighbours 1 Os at 2.22 Å", "adatom's_Bader_charge_e": -0.43, "adatom's_Hirshfeld_moment_muB": 0.0, "highest_filled_and_lowest_empty_level_at_the_sampled_k_points_from_the_vacuum_eV": {"r²SCAN+rVV10": [-4.89, -3.9]}, "atoms_around_the_adatom_A": "Os 0.00 0.00 0.00; As 0.00 -1.55 1.59; In -2.23 1.12 0.58; In 2.23 1.12 0.58; As -1.84 -1.02 -1.66; As 1.84 -1.02 -1.66; In 0.00 2.73 -1.38; In 0.00 -2.88 -1.95; As 0.00 -4.06 0.46"}}, "in_the_other_searches": {"rev-vdW-DF2": {"lowest site": {"nearest_neighbours_A": "2 As at 2.31, 1 In at 2.46", "size_of_the_adatom's_moment_muB": 0.0}, "saddle of the easiest hop": {"nearest_neighbours_A": "1 As at 2.23, 1 In at 2.54, 1 In at 2.73", "size_of_the_adatom's_moment_muB": 0.0}}, "PBEsol": {"lowest site": {"nearest_neighbours_A": "2 As at 2.29, 1 In at 2.44", "size_of_the_adatom's_moment_muB": 0.0}}}, "clean_surface": {"band_edges_on_a_Γ_centred_2x2_mesh_from_the_vacuum_eV": {"r²SCAN+rVV10": [-5.1, -4.14], "HSE06+D3(BJ)": [-5.23, -3.97]}, "the_same_at_the_k_points_of_the_adatom's_runs,_which_can_miss_the_edges": {"r²SCAN+rVV10": [-5.4, -3.71], "HSE06+D3(BJ)": [-5.54, -3.54]}}, "free_atom": {"moment_muB": {"r²SCAN+rVV10": 4.0, "rev-vdW-DF2": 4.0, "PBEsol": 4.0, "HSE06+D3(BJ)": 4.0}}, "notes_on_the_results": {"doubts": ["rev-vdW-DF2 converged on a lower minimum than the one given, which the search's last paths don't include, so it may have missed a lower site.", "The search met a structure in which the atom has gone beneath the surface, or displaced or reacted with its atoms, and which is 1.62 eV lower in r²SCAN+rVV10, 1.34 eV lower in rev-vdW-DF2 and 1.60 eV lower in PBEsol. So any barriers are those of a metastable adatom, and the barrier to that structure, which wasn't calculated, may be lower.", "In r²SCAN+rVV10 and rev-vdW-DF2 a path between sites that is lower than the hop leads down into a rearranged structure, on the corrected potential. It wasn't counted as a hop, so the atom may well sink or react before it hops, and no rates are given.", "In r²SCAN+rVV10 and HSE06+D3(BJ) the spin differs between a site and its saddle. The barrier assumes that it changes freely, and a crossing of the two states elsewhere on the path could lie higher."]}, "run_times": ["r²SCAN+rVV10 relaxation of a clean slab (60 atoms): 108 s on 16 vCPUs (AMD EPYC).", "search for sites and paths on the learned potential PET-MAD-S v1.6.0 (61 atoms): 123 s on 8 vCPUs (Intel Xeon).", "r²SCAN+rVV10 single points that steer the search in the DFT code, 8 runs (61 atoms): 19 to 39 s each on one H100.", "search for sites and paths on the learned potential PET-MAD-S v1.6.0, corrected to the DFT points so far, 14 runs (61 atoms): 150 to 818 s each on 8 vCPUs (AMD EPYC, Intel Xeon).", "r²SCAN+rVV10 points that settle a minimum, and its search for lower states, in the DFT code, 3 runs (61 atoms): 39 to 81 s each on one H100.", "r²SCAN+rVV10 points that settle a saddle, and its search for lower states, in the DFT code, 2 runs (61 atoms): 84 to 105 s each on one H100.", "r²SCAN+rVV10 single point of a clean slab, with the search for lower states, in the DFT code (60 atoms): 156 s on 16 vCPUs (AMD EPYC).", "r²SCAN+rVV10 states of a free atom in the DFT code (1 atoms): 363 s on 8 vCPUs (AMD EPYC).", "r²SCAN+rVV10 single point of a clean slab, for its band edges, in the DFT code (60 atoms): 16 s on one H200.", "r²SCAN+rVV10 single points for the adatom's vibrations in the DFT code, 2 runs (61 atoms): 35 to 46 s each on one H100.", "rev-vdW-DF2 relaxation of a clean slab, 2 runs (60 atoms): 60 to 90 s each on 16 vCPUs (AMD EPYC).", "rev-vdW-DF2 single point of a clean slab, with the search for lower states, in the DFT code (60 atoms): 99 s on 16 vCPUs (AMD EPYC).", "rev-vdW-DF2 states of a free atom in the DFT code (1 atoms): 43 s on 8 vCPUs (AMD EPYC).", "rev-vdW-DF2 points that settle a minimum, and its search for lower states, in the DFT code, 4 runs (61 atoms): 35 to 78 s each on one H100.", "rev-vdW-DF2 points that settle a saddle, and its search for lower states, in the DFT code, 2 runs (61 atoms): 50 to 57 s each on one H100.", "rev-vdW-DF2 single points that steer the search in the DFT code, 2 runs (61 atoms): 18 to 22 s each on one H100.", "PBEsol relaxation of a clean slab, 2 runs (60 atoms): 11 to 75 s each on 16 vCPUs (AMD EPYC).", "PBEsol single point of a clean slab, with the search for lower states, in the DFT code (60 atoms): 97 s on 16 vCPUs (AMD EPYC).", "PBEsol states of a free atom in the DFT code (1 atoms): 23 s on 8 vCPUs (AMD EPYC).", "PBEsol points that settle a minimum, and its search for lower states, in the DFT code, 3 runs (61 atoms): 32 to 44 s each on one H100.", "PBEsol points that settle a saddle, and its search for lower states, in the DFT code, 2 runs (61 atoms): 28 to 103 s each on one H100.", "PBEsol single points that steer the search in the DFT code, 3 runs (61 atoms): 15 to 22 s each on one H100.", "HSE06+D3(BJ) single point of a clean slab, with the search for lower states, in the DFT code (60 atoms): 39 s on one H200.", "HSE06+D3(BJ) states of a free atom in the DFT code (1 atoms): 183 s on 8 vCPUs (Intel Xeon).", "HSE06+D3(BJ) single point of a clean slab, for its band edges, in the DFT code (60 atoms): 11 s on one H200.", "HSE06+D3(BJ) single points, with the search for lower states, in the DFT code (61 atoms): 95 s on one H100."]}